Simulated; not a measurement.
{"formula": "Ag3Zn8Ga2", "space_group": "R-3m", "property": "optical response and colour of a metal", "method": {"name": "r²SCAN", "program": "dft", "known_error": "In our tests on 21 metals, its reflectance near 633 nm missed the measured one by 4 percentage points in the median, but by 19 to 28 in copper, TiN and AuAl₂, and in an earlier test by 38 in VN."}, "notes": ["The spectrum is that of independent particles, without local fields or spin–orbit coupling. The free electrons' damping isn't calculated, but taken as 0.1 eV. The transitions between bands are smeared by 0.1 eV, and their lifetimes, which would smooth peaks and dips, are left out.", "A reflectance is a flat surface's at normal incidence, and the colour is that of its mirror reflection in daylight. They and ε are means over polarisations. The film is free-standing and has that mean ε, and the sunlight is AM1.5G. The sphere is far smaller than the wavelength, and a value for a range is a mean over photon energy.", "r²SCAN puts the filled d bands of Ag too high, so any transitions from them begin too low, in a true metal by some tenths of an eV.", "The lowest plasmon is taken as the first energy at which ε₁ rises through zero with an ε₂ under 2, or under 5 if that zero is sharp. The strongest peak of energy loss can lie far higher. Over 8 eV ε₁ often grazes zero, so the plasmon can be many eV wide, and another zero could have counted. Its energy hasn't been tested against measurement."], "values": {"unscreened_plasma_energy_of_free_electrons_eV": 6.06, "least_unscreened_plasma_energy_over_polarisations_eV": 5.57, "polarisation_of_plasmon_and_onset": "across c", "lowest_plasmon_eV": 11.54, "interband_onset_eV": null, "reflectance_percent": {"450 nm": 76, "550 nm": 77, "633 nm": 76, "650 nm": 76}, "permittivity_at_633_nm": {"ε1": -23, "ε2": 28}, "interband_ε2": {"0.5 eV": 111, "0.75 eV": 89, "1 eV": 69, "1.25 eV": 48, "1.5 eV": 41, "2 eV": 27, "3 eV": 11, "5 eV": 3.0}, "plasmonic_quality_−ε1/ε2_at_633_nm": 0.8, "colour_CIELAB": {"L*": 90, "a*": -1, "b*": 1, "C*": 1}, "sunlight_absorbed_by_an_opaque_piece_percent": 22, "daylight_through_a_10_nm_film_percent": 14, "width_of_hyperbolic_range_eV": 0.0, "absorption_of_a_small_sphere_in_water_um2_per_um3": {"400 to 700 nm": 8.9, "700 to 1350 nm": 2.3}, "mean_interband_ε2_from_800_to_2500_nm": 69}, "structure": {"cell": {"a": 5.049, "c": 28.525}, "sites": [["Ag", "3a", 0, 0, 0], ["Ag", "6c", 0, 0, 0.1825], ["Zn", "6c", 0, 0, 0.2732], ["Zn", "18h", 0.1658, 0.8342, 0.1015], ["Ga", "6c", 0, 0, 0.3575]], "relaxed_in": "r²SCAN", "starting_structure": "a calculated one from the Alexandria database"}, "ground_state": {"method": "r²SCAN", "program": "dft", "energy_above_hull_meV_per_atom": 105, "magnetic_order": "none"}, "notes_on_the_results": {"notes": ["The free electrons' plasma energy is 6.06 eV (6.3 across c and 5.6 along c). The plasmon is given for light polarised across c, where the crystal conducts best. With the transitions between bands, the lowest plasmon lies at 11.54 eV, where that polarisation's ε₁ rises through zero and ε₂, with the free electrons' part, is 1.0.", "For light polarised across c, the ε₂ of the transitions between bands is already over 1 at 0.3 eV, the lowest energy that is looked at, so no onset is given. A clear window, in which it stays under 1 just above the plasmon, is looked for only where the plasmon lies under 5 eV.", "At 633 nm, depending on the polarisation, it reflects 77% across c and 74% along c, a contrast of 3 points.", "The absorption of a small sphere of it in water has no strong, clear peak between 0.5 and 5 eV, but rises to 147 μm² per μm³ by 5 eV. The sphere's plasmon needs ε₁ near −3.5 and a small ε₂."]}, "run_times": {"this_property": ["r²SCAN single point with independent-particle optics (13 atoms, 338 k-points, 169-point k-mesh for the optics, 154 bands, k·p interpolation between the k-points): 2.3 min on 4 vCPUs (Intel Xeon)."]}}